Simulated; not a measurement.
{"formula": "Zr2Co2In", "space_group": "P4/mbm", "property": "magnetic moments under pressure", "method": {"name": "r²SCAN, from cells of slightly less and more volume with the shape and atoms relaxed, at 0 K", "program": "dft", "known_error": "In our tests of r²SCAN on three strongly magnetic metals, the net moment's fall with pressure was within 12% of the measured one in two of them, but three times too small in YFe₂, and in 29 crystals whose d ln m/d ln V was 1 or more, another meta-GGA found no magnetic order in half, and typically differed by a factor of two in the rest."}, "notes": ["The remaining notes are on the crystal's structure and ground state.", "r²SCAN puts the magnetic metals Cr, Fe and Co too low in energy beside many of their compounds, so one that has been made can seem unstable, most of all where that element is among its competing phases.", "r²SCAN can give a metal moments that are too large, or that the real one lacks, and can choose the wrong order."], "values": {"log_moment_slope_with_log_volume": 1.32, "hydrostatic_bulk_modulus_GPa": 122}, "structure": {"cell": {"a": 7.23, "c": 3.336}, "sites": [["Zr", "4g", 0.1738, 0.6738, 0], ["Co", "4h", 0.3826, 0.8826, 0.5], ["In", "2b", 0, 0, 0.5]], "relaxed_in": "r²SCAN", "starting_structure": "a calculated one from the Materials Project"}, "ground_state": {"method": "r²SCAN", "program": "dft", "energy_above_hull_meV_per_atom": 1, "magnetic_order": "antiferromagnetic"}, "notes_on_the_results": {"notes": ["With 2% less and more volume (steps of 0.02 in ln V), and the shape and atoms relaxed, in the same magnetic order, the pressure changes by +2.55 and −2.33 GPa, which is a bulk modulus of 122 GPa. Each 1% of volume changes a by 0.30% and c by 0.41%.", "The integral of the spin density's size, which is 0.72 μB per atom, changes by −2.70% when squeezed and by +2.58% when stretched, so d ln m/d ln V is 1.32."]}, "run_times": {"this_property": ["r²SCAN relaxation in a fixed cell, 5 runs (10 atoms, 500 k-points, spin-polarised): from 22 s (1 step) to 36 s (3 steps) on 16 vCPUs (AMD EPYC), summing to 2.5 min."]}}